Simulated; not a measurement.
{"formula": "HfFe4Sb", "space_group": "F-43m", "property": "relaxed structure and formation energy", "method": {"name": "r²SCAN", "program": "dft", "known_error": "On magnetic metals in our tests, it missed measured formation enthalpies by 0.08 eV per atom and volumes by 2% on average. Its competing phases and elements may have used any of our builds. Put on one zero, their energies agreed within 0.13 meV per atom in nine of ten, but about one magnetic run in fifty ended in another state."}, "notes": ["A learned potential took the relaxation's first steps, and DFT finished it. No distortion of lower symmetry was looked for, except any that an order of spins or orbitals brings, so the crystal may be unstable against one.", "The values with spin–orbit coupling rest on a further run, with no atom moved and the spins started along c. All the others leave it out.", "The hull is built from a list of measured and predicted phases of these elements, in the same method. Most of those were relaxed by a learned potential and then loosely by DFT, which in a few left the potential's cell as it was.", "In our tests the cohesive energies of 22 transition metals missed by 0.4 eV per atom on average, and a compound carries its elements' errors in proportion.", "The states at the Fermi level are averaged over about 0.1 eV.", "Our list of phases has no other structure of this formula, so none was compared.", "r²SCAN puts the magnetic metals Cr, Fe and Co too low in energy beside many of their compounds, so one that has been made can seem unstable, most of all where that element is among its competing phases. In our tests, the formation energies of CoSb, Co₂P, Zr₂Co, HfCo₂, FeGe, FeSi and Cr₃Si lay about 0.1 to 0.2 eV per atom above measured ones, but those of Pt's alloys with Cr or Fe (CrPt₃, FePt, FePt₃ and Fe₃Pt) lay about as far below.", "r²SCAN can give a metal moments that are too large, or that the real one lacks, and can choose the wrong order."], "values": {"formation_energy_eV_per_atom": -0.123, "energy_above_hull_meV_per_atom": 85, "cohesive_energy_eV_per_atom": 4.72, "band_gap_eV": 0.0, "states_at_fermi_level_per_eV_per_atom": 0.21, "unenhanced_sommerfeld_coefficient_mJ_per_K2_per_mol_of_atoms": 0.49, "density_g_per_cm3": 9.97, "volume_Å3_per_atom": 14.53, "magnetic_order": "ferrimagnetic", "kind_of_order_is_decided_in_this_method": true, "net_moment_μB_per_formula_unit": 9.04, "formation_energy_with_spin_orbit_eV_per_atom": -0.122, "band_gap_with_spin_orbit_eV": 0.0, "states_at_fermi_level_with_spin_orbit_per_eV_per_atom": 0.22, "dimensions_of_bonding": 3, "is_polar": false, "nearest_neighbours_Å": {"Fe–Fe": 2.47, "Fe–Sb": 2.92, "Hf–Fe": 2.92}, "neighbours": {"Hf": "12 Fe at 2.92 Å and 4 Sb at 3.05 Å", "Fe": "6 Fe (3 at 2.47 and 3 at 2.50 Å), 3 Hf at 2.92 Å and 3 Sb at 2.92 Å [icosahedron]", "Sb": "12 Fe at 2.92 Å and 4 Hf at 3.05 Å"}, "lowest_mixture_of_other_formulas": [{"formula": "Fe", "share_of_atoms": 0.667}, {"formula": "HfSb", "space_group": "Cmcm", "share_of_atoms": 0.333, "formation_energy_eV_per_atom": -0.624, "structure_is_from": "the Materials Project"}], "energy_above_that_mixture_meV_per_atom": 85}, "structure": {"cell": {"a": 7.039}, "sites": [["Hf", "4a", 0, 0, 0], ["Fe", "16e", 0.6257, 0.6257, 0.6257], ["Sb", "4c", 0.25, 0.25, 0.25]], "relaxed_in": "r²SCAN", "before_relaxation": {"source": "a calculated one from the Alexandria database", "space_group": "F-43m", "cell": {"a": 6.995}, "sites": [["Hf", "4a", 0, 0, 0], ["Fe", "16e", 0.6256, 0.6256, 0.6256], ["Sb", "4c", 0.25, 0.25, 0.25]]}}, "notes_on_the_results": {"notes": ["The formation energy is relative to hcp Hf, ferromagnetic bcc Fe and rhombohedral Sb.", "It has no gap, as the valence and conduction bands overlap, by at least 0.51 eV.", "With spin–orbit coupling it has no gap, as the valence and conduction bands, of both spins together, overlap by at least 0.42 eV. Without it there is none, as they overlap by at least 0.42 eV. The two overlaps come from different k-points, so a change in them needn't all be the coupling's."]}, "run_times": {"relaxation_and_ground_state": ["The learned potential PET-OMat, first guess at the structure, which DFT may not use (6 atoms): 9 s on 4 vCPUs (AMD EPYC).", "r²SCAN single point, 2 runs (6 atoms, spin-polarised): 6 s (5×5×5 k-mesh) and 9 s (8×8×8 k-mesh, light settings) on 4 vCPUs (AMD EPYC).", "r²SCAN relaxation (6 atoms, 8×8×8 k-mesh, spin-polarised, 6 steps): 12 s on 4 vCPUs (AMD EPYC).", "r²SCAN relaxation, 3 runs (12 atoms, spin-polarised): from 19 s (216 k-points, 2 steps) to 34 s (216 k-points, 9 steps) on 16 vCPUs, summing to 77 s.", "r²SCAN single point, 8 runs: from 3 s (6 atoms, 8×8×8 k-mesh, light settings) to 19 s (12 atoms, 256 k-points, spin-polarised, light settings) on 4 vCPUs (AMD EPYC), summing to 86 s.", "r²SCAN single point, 2 runs (12 atoms, spin-polarised): 13 s (256 k-points, light settings) and 16 s (500 k-points) on 16 vCPUs (AMD EPYC).", "r²SCAN single point with band energies, 3 runs (6 atoms, 1,024 k-points, spin-polarised): from 8 s (bands at 6 k-points) to 49 s (bands at 96 k-points) on 4 vCPUs, summing to 86 s.", "r²SCAN single point with band energies (6 atoms, 1,024 k-points, bands at 298 k-points, spin-polarised): 18 s on 16 vCPUs (AMD EPYC).", "r²SCAN single point with density of states (6 atoms, 6×6×6 k-mesh, 12×12×12 k-mesh for the density of states, spin-polarised): 29 s on 4 vCPUs (Intel Xeon).", "r²SCAN+SOC single point with density of states (6 atoms, 6×6×6 k-mesh, 12×12×12 k-mesh for the density of states): 35 s on 16 vCPUs (Intel Xeon).", "r²SCAN+SOC single point with band energies (6 atoms, 6×6×6 k-mesh, bands at 17 k-points): 62 s on 4 vCPUs (Intel Xeon).", "Together these used 62 vCPU-minutes."]}}